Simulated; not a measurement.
{"material": "amorphous SiO₂/largely crystalline HfO₂ with an oxide layer of 50% Sr and 50% Ti", "family": "dipole layers between amorphous silica and largely crystalline hafnia", "design": {"dopant": "Sr", "codopant": "Ti", "share": 50}, "added_cations_1e14_per_cm2": {"Sr": 3.63, "Ti": 3.63}, "method": "Learned potentials made this structure. NEP89 quenched the two films, and PET-MAD relaxed them, and then, with every mass set to 25 u, melted the middle of the stack at 5000 K, held it at 3200 K for 4.5 ps, cooled it to 1400 K in 9 ps and then to 100 K, and relaxed it. r²SCAN at 500 eV (PAW, Γ point, dipole correction) then relaxed it for up to 12 steps, towards 0.12 eV/Å. Atoms tagged 0 stayed where the potentials put them, and those tagged 2 moved as one body. The undoped stacks' and crystalline oxides' values were calculated beforehand in the DFT code, with the same PAW files. A threshold shift is the vacuum step of a blank, which is the same stack with a layer of HfO₂, less this stack's.", "check_against_measurements": "This method missed its check: for six elements, differences between mean shifts were 0.32 V off, where 0.25 was allowed and predicting no change gives 0.44. That supports a large change's direction, and not its size. The other quantities are unchecked. Measured with Sr alone, in other stacks: the most negative of five caps of unknown dose (Kirsch et al., Applied Physics Letters, 2008), whose shifts were 0.25 to 0.6 V in size (Sivasubramani et al., VLSI Symposium 2007). Measured with Ti alone, in other stacks: about +0.25 V for 1 nm of its oxide (Maeng et al., Applied Physics Letters 96, 082905, 2010).", "limits": "There is no silicon channel, gate metal or fixed charge, and the layer was put at the interface by hand. The potentials have no explicit long-range electrostatics. PET-MAD's energies favour large dipoles more than r²SCAN's do, so it probably exaggerates differences between layers. The slab's free faces can set its gap. The melt's height is fixed by an assumed volume for each oxide, which the added thickness mostly repeats.", "note": "This is one small glass. Its step scatters from glass to glass by 0.6 to 1.2 V, depending on the layer, so only the mean of many is a prediction. A state's shares are as the DFT code divides it among the atoms, and another division would give other shares.", "zero_of_the_shifts": "The blank only adds HfO₂ to HfO₂, which should shift nothing, yet its vacuum step lies 0.26 ± 0.05 V from that of the stack with no layer, for an unknown cause. So the zero of these shifts is unsure by about that much, and those from the blank were mostly more negative than the measured ones.", "threshold_shift_of_all_cells_V": {"mean": -0.597, "standard_error": 0.075, "cells": 128, "mean_from_the_stack_with_no_layer": -0.332}, "r2SCAN": {"vacuum_step_hafnia_less_silica_eV": -0.566, "slab_gap_eV": 3.627, "highest_filled_state_shares": {"Si": 0.05, "O": 0.94, "Hf": 0.0, "Sr": 0.01, "Ti": 0.0}, "lowest_empty_state_shares": {"Si": 0.02, "O": 0.21, "Hf": 0.03, "Sr": 0.0, "Ti": 0.74}, "threshold_shift_V": -0.83, "largest_force_left_eV_per_angstrom": 0.293, "dopants": {"Sr": {"effective_coordination_number": 5.02, "oxygen_bond_angstrom": 2.542, "share_of_its_oxygens_on_Si": 0.45, "share_of_its_oxygens_on_Hf": 0.5}, "Ti": {"effective_coordination_number": 4.17, "oxygen_bond_angstrom": 1.846, "share_of_its_oxygens_on_Si": 0.44, "share_of_its_oxygens_on_Hf": 0.5}}, "Si_O_Si_bridges": 41, "oxygens_on_one_Si": 14, "O_O_bonds": 0}, "structure_from_the_learned_potentials": {"cell_angstrom": [10.5, 10.5, 29.0], "elements": "Si O O Si O O O O O O O O O O Si O O O O Si O Si O Si O O O Si O O Si O Si Si O O O O O Si O O Si Si Si Si Si O O O O O O Si Si O O O Si Si Si Si O O O O O O Si Si O O O O Hf O O Hf Hf O O Hf O O O O O Hf Hf O O Hf Hf O O Hf O O O O O Hf O O O Hf Hf Hf O O Hf O O O Hf O O O O O O O O Hf O Hf Hf Hf Hf O O O O O O O O Hf Hf Hf Hf O O O Sr O Sr O O O Ti Ti O O Sr Sr O O O O Ti O Ti O", "tags": "10011111001101001000000010101101100110010001010000011001001111001111100122122122222111111222112121112121222112121222112211221121211122121222111111111111111111111111", "positions_angstrom": [[5.192, 4.879, 9.851], [6.033, 1.217, 6.306], [3.886, 8.082, 8.622], [2.385, 4.104, 11.003], [2.767, 3.31, 12.38], [7.99, 7.608, 12.385], [10.436, 0.888, 9.376], [6.288, 3.662, 10.102], [4.447, 2.524, 8.033], [1.002, 2.716, 5.27], [3.909, 5.895, 16.341], [8.273, 2.25, 11.402], [8.086, 0.843, 7.992], [1.517, 7.752, 9.76], [3.244, 1.565, 8.562], [6.092, 9.52, 7.838], [1.859, 5.592, 11.346], [9.304, 9.105, 8.041], [6.905, 5.936, 6.035], [1.547, 9.244, 5.873], [5.449, 5.414, 8.285], [9.769, 4.477, 8.502], [0.288, 3.91, 7.402], [2.596, 6.413, 5.996], [6.118, 6.789, 14.133], [10.462, 9.365, 5.594], [8.312, 10.203, 10.362], [6.982, 0.121, 7.008], [7.169, 0.162, 17.171], [10.384, 7.278, 11.587], [2.14, 1.703, 5.884], [7.937, 4.872, 11.756], [6.882, 9.19, 16.618], [4.805, 9.402, 8.809], [7.857, 9.764, 5.94], [8.842, 3.564, 9.418], [5.716, 9.214, 15.445], [8.753, 5.523, 7.812], [1.642, 5.239, 5.398], [0.96, 1.676, 10.376], [5.622, 3.816, 6.134], [9.032, 7.354, 5.977], [8.516, 5.862, 6.248], [5.153, 10.139, 11.813], [4.952, 2.414, 6.482], [7.848, 0.711, 11.685], [9.152, 8.893, 6.406], [4.192, 6.049, 5.977], [2.104, 0.169, 5.332], [2.278, 7.878, 5.291], [9.487, 4.816, 5.387], [1.048, 3.315, 10.351], [10.221, 8.712, 13.85], [5.515, 5.344, 6.649], [2.284, 7.912, 8.374], [5.254, 9.377, 10.346], [2.138, 6.531, 7.551], [2.01, 1.713, 7.52], [9.101, 0.022, 8.972], [9.515, 7.628, 12.896], [0.802, 6.509, 10.532], [7.8, 3.629, 10.706], [3.814, 0.082, 8.4], [1.738, 9.137, 7.477], [0.006, 5.587, 9.488], [8.417, 0.17, 13.02], [5.486, 6.116, 10.776], [2.564, 1.459, 10.019], [5.354, 8.205, 14.17], [0.465, 4.179, 5.812], [3.65, 2.209, 5.535], [0.538, 8.013, 18.186], [7.317, 10.003, 23.664], [2.069, 2.992, 23.682], [10.258, 10.131, 18.266], [2.069, 9.997, 23.669], [4.512, 6.489, 23.73], [2.194, 8.281, 19.444], [5.941, 2.992, 22.19], [9.756, 2.996, 23.728], [7.316, 3.0, 23.658], [0.696, 9.998, 22.198], [9.758, 6.499, 23.721], [2.105, 1.428, 14.473], [6.006, 6.541, 20.028], [6.331, 10.009, 20.087], [1.265, 1.269, 17.99], [8.139, 4.435, 16.54], [7.051, 4.778, 19.461], [2.069, 6.499, 23.68], [4.512, 2.987, 23.725], [0.698, 2.999, 22.207], [2.598, 4.734, 19.66], [6.79, 5.7, 17.6], [10.082, 4.747, 21.912], [7.259, 8.209, 19.661], [2.105, 8.245, 21.718], [0.845, 10.015, 20.026], [8.982, 4.293, 18.776], [3.404, 2.862, 19.429], [7.353, 8.247, 21.713], [10.139, 6.17, 18.684], [10.08, 8.248, 21.906], [8.531, 6.568, 19.728], [2.108, 4.75, 21.725], [8.611, 8.248, 23.295], [3.361, 1.24, 23.303], [6.973, 1.11, 19.025], [0.044, 9.726, 16.329], [7.355, 4.755, 21.709], [2.407, 1.16, 19.695], [4.512, 9.99, 23.728], [8.696, 9.232, 18.92], [9.758, 9.998, 23.721], [8.608, 1.247, 23.292], [7.352, 1.248, 21.706], [9.318, 6.41, 14.017], [3.398, 6.664, 19.404], [10.08, 1.25, 21.908], [4.825, 1.24, 21.906], [3.246, 8.261, 17.355], [3.824, 2.83, 16.547], [4.83, 4.744, 21.915], [3.361, 8.239, 23.304], [9.864, 3.239, 16.398], [4.92, 6.594, 17.981], [8.608, 4.747, 23.295], [10.014, 7.821, 15.726], [5.943, 9.993, 22.195], [1.241, 4.665, 18.129], [4.69, 4.724, 18.77], [1.031, 6.395, 20.146], [2.105, 1.252, 21.718], [4.829, 8.241, 21.912], [9.43, 6.092, 16.784], [7.318, 6.498, 23.674], [0.944, 2.972, 20.117], [0.699, 6.498, 22.203], [5.947, 6.494, 22.2], [3.364, 4.74, 23.308], [10.397, 2.866, 18.337], [6.163, 8.301, 17.849], [8.131, 8.409, 16.016], [6.822, 3.161, 17.583], [7.226, 7.506, 10.201], [7.56, 4.551, 14.669], [10.092, 0.679, 14.44], [3.762, 0.261, 12.306], [3.294, 9.942, 19.37], [3.67, 4.224, 10.014], [7.56, 5.831, 13.382], [4.863, 2.976, 17.943], [1.299, 6.729, 15.513], [9.108, 1.37, 18.721], [3.662, 0.282, 16.476], [1.944, 4.129, 15.693], [5.636, 8.988, 12.798], [5.063, 1.2, 18.294], [0.873, 1.166, 11.922], [6.221, 0.816, 11.645], [2.941, 7.319, 15.831], [3.738, 8.101, 14.383], [2.514, 1.512, 12.791], [6.37, 2.935, 20.048]]}, "structure_after_r2SCAN": {"cell_angstrom": [10.5, 10.5, 29.0], "elements": "Si O O Si O O O O O O O O O O Si O O O O Si O Si O Si O O O Si O O Si O Si Si O O O O O Si O O Si Si Si Si Si O O O O O O Si Si O O O Si Si Si Si O O O O O O Si Si O O O O Hf O O Hf Hf O O Hf O O O O O Hf Hf O O Hf Hf O O Hf O O O O O Hf O O O Hf Hf Hf O O Hf O O O Hf O O O O O O O O Hf O Hf Hf Hf Hf O O O O O O O O Hf Hf Hf Hf O O O Sr O Sr O O O Ti Ti O O Sr Sr O O O O Ti O Ti O", "tags": "10011111001101001000000010101101100110010001010000011001001111001111100122122122222111111222112121112121222112121222112211221121211122121222111111111111111111111111", "positions_angstrom": [[5.195, 4.858, 9.843], [6.033, 1.217, 6.306], [3.886, 8.082, 8.622], [2.389, 4.036, 11.058], [2.78, 3.151, 12.387], [8.14, 7.338, 12.853], [10.424, 0.873, 9.345], [6.281, 3.612, 10.066], [4.447, 2.524, 8.033], [1.002, 2.716, 5.27], [4.41, 4.917, 16.072], [8.208, 2.103, 11.326], [8.086, 0.843, 7.992], [1.552, 7.716, 9.782], [3.244, 1.565, 8.562], [6.092, 9.52, 7.838], [1.833, 5.533, 11.394], [9.304, 9.105, 8.041], [6.905, 5.936, 6.035], [1.547, 9.244, 5.873], [5.449, 5.414, 8.285], [9.769, 4.477, 8.502], [0.288, 3.91, 7.402], [2.596, 6.413, 5.996], [6.196, 6.186, 13.975], [10.462, 9.365, 5.594], [8.328, 10.114, 10.358], [6.982, 0.121, 7.008], [7.931, -0.982, 17.226], [10.193, 7.152, 11.385], [2.14, 1.703, 5.884], [7.986, 4.717, 11.736], [7.385, 8.173, 16.53], [4.805, 9.402, 8.809], [7.857, 9.764, 5.94], [8.859, 3.534, 9.407], [6.28, 8.543, 15.342], [8.753, 5.523, 7.812], [1.642, 5.239, 5.398], [0.959, 1.63, 10.353], [5.622, 3.816, 6.134], [9.032, 7.354, 5.977], [8.516, 5.862, 6.248], [5.241, 9.882, 11.879], [4.952, 2.414, 6.482], [7.981, 0.559, 11.754], [9.152, 8.893, 6.406], [4.192, 6.049, 5.977], [2.104, 0.169, 5.332], [2.278, 7.878, 5.291], [9.487, 4.816, 5.387], [1.044, 3.264, 10.394], [10.648, 8.089, 13.898], [5.515, 5.344, 6.649], [2.284, 7.912, 8.374], [5.338, 9.359, 10.324], [2.138, 6.531, 7.551], [2.01, 1.713, 7.52], [9.089, -0.006, 8.968], [9.743, 7.192, 12.948], [0.834, 6.442, 10.493], [7.789, 3.504, 10.658], [3.814, 0.082, 8.4], [1.738, 9.137, 7.477], [0.112, 5.525, 9.414], [8.774, 0.021, 12.972], [5.503, 6.076, 10.778], [2.581, 1.445, 10.02], [5.652, 7.694, 14.07], [0.465, 4.179, 5.812], [3.65, 2.209, 5.535], [1.032, 6.893, 17.977], [7.75, 8.866, 23.533], [2.502, 1.854, 23.551], [10.56, 9.098, 18.233], [2.502, 8.859, 23.538], [4.945, 5.351, 23.6], [2.608, 7.184, 19.281], [6.374, 1.855, 22.059], [10.189, 1.858, 23.597], [7.749, 1.862, 23.527], [1.129, 8.86, 22.067], [10.191, 5.362, 23.59], [2.128, 1.106, 14.309], [6.393, 5.403, 19.893], [6.783, 8.863, 19.961], [1.617, 0.21, 17.858], [8.539, 3.473, 16.407], [7.523, 3.692, 19.34], [2.502, 5.362, 23.549], [4.945, 1.849, 23.594], [1.131, 1.861, 22.076], [3.016, 3.607, 19.516], [7.226, 4.697, 17.53], [10.514, 3.609, 21.781], [7.649, 7.051, 19.529], [2.538, 7.107, 21.587], [1.258, 8.885, 19.904], [9.406, 3.239, 18.599], [3.858, 1.706, 19.296], [7.786, 7.109, 21.582], [10.542, 5.13, 18.569], [10.513, 7.111, 21.775], [8.924, 5.385, 19.664], [2.541, 3.612, 21.594], [9.044, 7.11, 23.164], [3.794, 0.102, 23.172], [7.418, 0.03, 19.038], [0.392, 8.756, 16.327], [7.788, 3.617, 21.578], [2.752, 0.091, 19.561], [4.945, 8.852, 23.597], [9.247, 7.867, 18.89], [10.191, 8.86, 23.59], [9.041, 0.11, 23.161], [7.785, 0.11, 21.575], [9.761, 5.765, 13.801], [3.81, 5.565, 19.301], [10.513, 0.113, 21.777], [5.258, 0.103, 21.776], [3.705, 7.11, 17.267], [4.247, 1.672, 16.417], [5.263, 3.606, 21.784], [3.794, 7.101, 23.173], [10.147, 2.125, 16.263], [5.304, 5.51, 17.839], [9.041, 3.609, 23.164], [10.496, 6.865, 15.659], [6.375, 8.855, 22.064], [1.646, 3.565, 17.987], [4.979, 3.626, 18.508], [1.442, 5.274, 20.005], [2.538, 0.114, 21.587], [5.262, 7.103, 21.782], [9.906, 5.049, 16.627], [7.751, 5.361, 23.543], [1.373, 1.875, 19.976], [1.132, 5.36, 22.072], [6.38, 5.356, 22.07], [3.797, 3.603, 23.177], [10.802, 1.809, 18.18], [6.558, 7.266, 17.672], [8.531, 7.28, 15.866], [7.221, 2.194, 17.426], [7.313, 7.463, 10.636], [7.894, 3.984, 14.615], [10.345, 0.02, 14.62], [3.833, -0.014, 12.307], [3.66, 8.901, 19.105], [3.668, 4.199, 10.056], [7.83, 5.382, 13.478], [5.316, 1.863, 17.783], [1.788, 5.814, 15.332], [9.536, 0.328, 18.785], [4.096, -0.882, 16.512], [2.453, 3.222, 15.61], [5.71, 8.556, 12.691], [5.643, 0.08, 18.104], [0.91, 0.997, 11.839], [6.365, 0.511, 11.98], [3.438, 6.371, 15.642], [4.071, 7.684, 14.498], [2.554, 1.29, 12.659], [6.783, 1.845, 19.916]]}, "run_times": ["melt and quench of 2 cells with the learned potential PET-MAD, 64 runs (164 atoms): 2,207 to 5,026 s each on 4 vCPUs (AMD EPYC, Intel Xeon).", "r²SCAN relaxation, 128 runs (164 atoms): 118 to 1,129 s each on 16 vCPUs (AMD EPYC, Intel Xeon).", "HSE06 single point, 4 runs (164 atoms): 443 to 894 s each on 16 vCPUs (AMD EPYC, Intel Xeon)."]}